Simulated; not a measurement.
{"step": "RuCl2(CO)3* → RuCl(CO)3* + Cl*", "covered_by": "Al*, 16 in the cell, or 14.9 a nm²", "face": "RuAl(100)", "about": "Part of a network of reactions for the thermal atomic layer deposition of RuAl on itself. The slab was cut from the crystal at rev-vdW-DF2's lattice (a = 2.993 Å), and is 8.8 Å thick, with its lowest 57% of atoms held and Al outermost. In rev-vdW-DF2 it had the lowest surface energy of 8 endings of 5 low-index faces that aren't polar, each in its smallest cell, at chemical potentials midway between those of the film's equilibria with its two neighbouring solids. In rev-vdW-DF2's tests of this slab with Cl, CO and an adatom, a finer k-mesh than the energies' moved an energy of adsorption by up to 0.02 eV (0.9%), a wider cell (where the site was the same) by 0.02 eV (0.9%), and more held layers by 0.02 eV (1.2%), where the percentages are of those energies' mean size.", "method": "Plane-wave PAW DFT in our DFT code. rev-vdW-DF2 made the structures and vibrations, from starts that learned potentials proposed, and r²SCAN+rVV10, optB88-vdW and RPBE are single points on those structures. optB88-vdW is close kin to rev-vdW-DF2, so their agreement shows little. RPBE has no dispersion, so it binds large fragments too weakly, to the slab and to each other. A star marks what is adsorbed. Energies are electronic, with no zero-point energy unless they say so. PET-MAD ran with D3 dispersion. The slab is Al48Ru36, with its lowest 48 atoms held, in a cell of 1.07 nm² by 27.5 Å, with a dipole correction. Its k-mesh is 2×2 shifted for structures and 3×3 for energies, which are extrapolated from a Gaussian smearing of 0.2 eV. Each energy had a search for lower electronic states. rev-vdW-DF2's also tested for a magnet, and the other methods have spin only where it found one. In a bond or a structure the slab's atoms are marked (s) and the layer's (l), and z is from the slab's highest atom under the layer alone. Atoms count as bonded within 1.22 times the sum of their covalent radii plus 0.1 Å, and hollows of different stacking aren't told apart. Wavenumbers are with the slab held still, so by the reduced mass the stretch of a bond to one of its atoms is too low, by up to about half where that atom is much the lighter. The layer is held still too, so the stretch of a heavy atom's bond to one of its light atoms can be several times too low. The layer serves as the surface. Its atoms stay near their places in the lowest arrangement found in which all touch the slab, and none of the slab's moves by over about 1.8 Å. Each energy is taken against that layer alone. Whatever the equation names is added to the whole layer. Whether such a layer would form, or last at a process's temperature, isn't tested here. Each reactant and product is at its lowest found, in a cell of its own with the whole layer.", "the_layer_alone_in_rev-vdW-DF2": {"copies_by_their_bonds": {"Al to 4 Al and 1 Ru": 8, "Al to 4 Al": 4, "no bond to the slab": 4}, "contacts_of_bonding_length_between_copies": {"Al–Al": 40}}, "search": "The learned potential PET-MAD began 18 scans and 40 guesses with the bonds half made, and refined the lowest. DFT tried 3 of its lowest paths, and a lower one may exist. Moves between sites are taken to be faster than the step.", "known_errors": ["Against 15 barriers of small molecules on Ru, Rh, Ir and NiAl, derived from measurements (three are those of functionals that match molecular beams, one of them RPBE), the mean absolute error was 0.41 eV (46% of the mean size) in rev-vdW-DF2, 0.50 (55%) in r²SCAN+rVV10, 0.35 (39%) in optB88-vdW and 0.16 (18%) in RPBE. On average rev-vdW-DF2 put the 7 from the gas 0.56 eV (77%) too low, the 5 splittings on the surface 0.29 eV (31%) too low and the 3 recombinations 0.28 eV (22%) too high. In rev-vdW-DF2, 29 differences between them of over 0.2 eV (0.87 on average) were 58% off, and 86% had the right sign. So rev-vdW-DF2 missed our pass mark (0.2 eV and 25%, with differences under 50% off and 85% right in sign). RPBE met it. Trends between faces are barely tested. No measured case had a halogen, a precursor or a large ligand, or was on Mo or a silicide.", "In all 26 whole reactions that were checked against tabulated enthalpies (of metal halides, carbonyls and RuO₄), all four methods put the way from the gaseous precursor to the film too far uphill, by a mean 1.6 to 1.9 eV a molecule (47% to 57% of the mean size). Their spread doesn't show this error, and how it's shared among the steps is unknown.", "That check is of clean faces. Among spectators only two values were checked, water's binding among O on Ru and CO's barrier to burning among O on Rh (with 0.44 of a layer, against the measured 0.5), and the mean absolute error was 0.18 eV (20% of the mean size) in rev-vdW-DF2, 0.33 (37%) in r²SCAN+rVV10, 0.18 (21%) in optB88-vdW and 0.27 (30%) in RPBE. These are too few for a pass.", "A lower arrangement may exist. A fragment that is no step's reactant has seldom had such a start.", "Of 161 random states and tops on covered faces, a search twice as long from another seed found one lower by over 0.1 eV for 29 (18%), by 1.12 eV at most, and only a higher one for 25. It found one for 1 of the 2 that had none.", "In 14 random cases with no spin in the narrower cells, VASP's r²SCAN+rVV10 gave the saddles' heights over their two ends within 0.008 eV of this program's on average (1.0% of their mean size), and 0.04 eV at worst."], "outcome": "The top is a saddle that was converged on DFT's forces, with a negative curvature along its mode. DFT relaxations from its two sides gave the structures before and after it. Those could stop at 0.05 eV/Å, so either may be a shelf and no true minimum.", "top_above_the_reactants_eV": {"covered": {"r²SCAN+rVV10": 1.02, "optB88-vdW": 0.7, "RPBE": 0.64}}, "top_above_the_free_molecule_eV": {"covered": {"r²SCAN+rVV10": -4.01, "optB88-vdW": -3.92, "RPBE": -1.22, "signs": "agree"}}, "rates": {"about": "By transition-state theory, at kT/h over the highest in free energy of the top and the two sides, with no tunnelling, diffusion or count of equivalent paths. Where two fragments meet, a constant is per site, and is to be multiplied by both coverages. The adsorbate's atoms vibrate harmonically on a rigid slab, with imaginary modes and those under 50 cm⁻¹ raised to that, which understates the entropy of what is loosely bound. They leave out the layer's own vibrations and the entropy of its arrangements. The products apart have no energy here, so no rise to them is counted.", "°C": [200, 300, 400], "forward": {"rev-vdW-DF2_zero_point_change_to_the_top_eV": -0.02, "rev-vdW-DF2_prefactor_over_the_top_at_300_°C_per_s": "5.3e+12", "log10_rate_constant_per_s": {"rev-vdW-DF2": [5.3, 6.6, 7.5], "r²SCAN+rVV10": [2.0, 3.9, 5.2], "optB88-vdW": [5.4, 6.7, 7.6], "RPBE": [6.1, 7.3, 8.1], "range": [4.1, 3.4, 2.9], "range_without_RPBE": [3.4, 2.8, 2.4]}}, "from_the_gas": {"about": "Of an ideal gas that is trapped at every collision, and then either leaves or takes this step, on 15 sites a nm².", "collisions_per_site_and_s_at_10_Pa": [5000.0, 4600.0, 4200.0], "log10_chance_per_collision": {"rev-vdW-DF2": [0.0, 0.0, 0.0], "r²SCAN+rVV10": [0.0, 0.0, 0.0], "optB88-vdW": [0.0, 0.0, 0.0], "RPBE": [0.0, 0.0, 0.0], "range": [0.0, 0.0, 0.0], "range_without_RPBE": [0.0, 0.0, 0.0]}}}, "in_rev-vdW-DF2": {"apart": {"RuCl2(CO)3*": "Ru to 4 Al; C to 5 Al (×2); O to 2 Al (×2); Cl to 1 Al (×2)"}, "along_the_path": {"before": {"eV_against_the_top_on_the_structures_mesh": -0.74, "parting_Ru1–Cl9_Å": 2.72, "bonded": "Ru to 4 Al; C to 5 Al (×2); O to 2 Al (×2); Cl to 1 Al (×2)"}, "top": {"eV_against_the_top_on_the_structures_mesh": 0.0, "parting_Ru1–Cl9_Å": 4.23, "bonded": "Ru to 4 Al; C to 5 Al; O to 2 Al (×2); C to 4 Al; Cl to 1 Al (×2)"}, "after": {"eV_against_the_top_on_the_structures_mesh": -0.56, "parting_Ru1–Cl9_Å": 5.28, "bonded": "Ru to 4 Al; C to 5 Al (×2); O to 2 Al (×2); Cl to 1 Al (×2)"}}, "at_the_top": {"bonds_to_the_slab_Å": {"Ru1–Al(l)": [2.36, 2.63, 2.75, 2.85], "C2–Al(l)": [2.03, 2.16, 2.51, 2.52], "C2–Al(s)": [2.19], "O3–Al(l)": [1.84, 1.88], "C6–Al(l)": [2.05, 2.25, 2.51], "C6–Al(s)": [2.21], "O7–Al(l)": [1.83, 1.88], "Cl8–Al(l)": [2.24], "Cl9–Al(l)": [2.38]}, "own_bonds_Å": {"Ru1–C2": 2.21, "C2–O3": 1.49, "Ru1–C4": 1.91, "C4–O5": 1.16, "Ru1–C6": 2.1, "C6–O7": 1.48, "Ru1–Cl8": 2.61}, "bader_charge_e": -7.64, "bader_charges_e": {"Ru1": -0.36, "C2": -1.39, "O3": -1.41, "C4": 0.82, "O5": -1.11, "C6": -1.21, "O7": -1.43, "Cl8": -0.74, "Cl9": -0.81}, "work_function_eV": {"the_layer_alone": 4.3, "with_it": 4.97}, "wavenumbers_cm-1": "71i 55 69 70 79 102 128 153 187 194 262 273 311 370 405 408 416 444 465 478 487 515 554 569 826 855 1945", "structure_Å": "Ru1 0.00 0.00 3.64; C2 -1.48 -0.67 2.14; O3 -2.27 -1.86 2.53; C4 0.83 1.07 4.98; O5 1.22 1.79 5.80; C6 -0.09 1.50 2.18; O7 0.74 2.68 2.50; Cl8 -0.15 -2.04 5.25; Cl9 -3.95 1.21 4.53; Al(l) 0.54 -0.52 1.40; Al(l) -2.13 1.26 2.22; Al(l) 2.60 -0.04 3.22; Al(l) 0.86 -2.60 3.33; Al(s) -1.59 -0.77 -0.05; Al(l) -3.84 -1.42 1.68; Al(l) -1.20 -3.11 1.63; Al(s) 0.02 1.59 -0.03; Al(l) -0.28 3.95 1.66; Al(l) 2.38 2.18 1.73; Al(l) -5.99 2.05 3.63"}}, "notes": ["On the clean face's lowest proposed path DFT found no saddle, as it only falls towards the products, so there is no top to compare."], "doubts": ["Some of these results are doubtful; see the notes after them."], "notes_on_the_results": {"doubts": ["On PET-MAD 19 of 112 starts of RuCl2(CO)3* broke up, so it may split as it lands. Its state is only the lowest that stayed whole.", "In rev-vdW-DF2 2 of 5 starts of RuCl2(CO)3* on the clean face didn't stay as they were. The lowest of those became Ru(CO)3* + 2 Cl*, 1.53 eV below the given state, which may be short-lived.", "On PET-MAD 28 of 112 starts of RuCl2(CO)3* on the clean face broke up, so it may split as it lands. Its state is only the lowest that stayed whole.", "The layer itself may not last. In rev-vdW-DF2 a structure of it in which a copy rose out of contact with the slab lay 0.46 eV lower, and was set aside."]}, "run_times": ["a search for a fragment's layers with the learned potential PET-MAD (108 atoms): 731 s on 16 vCPUs (AMD EPYC).", "anneals by molecular dynamics, and relaxations with a learned potential, and not DFT (100 atoms): 118 s on one shared H100.", "relaxations with a learned potential, and not DFT (100 atoms): 1 s on one shared H100.", "rev-vdW-DF2 relaxation of a slab in our DFT code, 5 runs (100 atoms): 37 to 154 s each on 16 vCPUs (AMD EPYC, Intel Xeon).", "rev-vdW-DF2 single point on a slab in our DFT code, with a search for lower electronic states, 4 runs (100 to 109 atoms): 85 to 514 s each on 16 vCPUs (AMD EPYC, Intel Xeon).", "a search for a fragment's poses with the learned potential PET-MAD (109 atoms): 1,222 s on 16 vCPUs (AMD EPYC).", "a search for a step's saddles with the learned potential PET-MAD (109 atoms): 901 s on 16 vCPUs (Intel Xeon).", "rev-vdW-DF2 search for a saddle and its ends in our DFT code, with the learned potential PET-MAD choosing the steps (109 atoms): 5,211 s on 16 vCPUs (Intel Xeon).", "r²SCAN+rVV10 single point on a slab in our DFT code, with a search for lower electronic states, 2 runs (100 to 109 atoms): 182 to 342 s each on 16 vCPUs (Intel Xeon).", "optB88-vdW single point on a slab in our DFT code, with a search for lower electronic states, 2 runs (100 to 109 atoms): 37 to 45 s each on 16 vCPUs (AMD EPYC).", "RPBE single point on a slab in our DFT code, with a search for lower electronic states, 2 runs (100 to 109 atoms): 67 to 97 s each on 16 vCPUs (Intel Xeon).", "rev-vdW-DF2 force constants of an adsorbate by finite differences in our DFT code, 2 runs (109 atoms): 256 to 1,390 s each on 16 vCPUs (AMD EPYC, Intel Xeon)."]}